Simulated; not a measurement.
{"formula": "Mg4RhAg2", "space_group": "R-3m", "property": "electric field gradients and quadrupole couplings", "method": {"name": "r²SCAN", "program": "dft", "known_error": "In our tests on 74 crystals, 83 quadrupole couplings of various elements lay typically 10% from the measured ones, and within 25% four times in five, though small ones can be far off."}, "notes": ["The gradients are for atoms at rest. Vzz is the tensor's principal value of largest size. A coupling is the size of eQVzz/h, for the isotope's tabulated quadrupole moment Q (Stone, IAEA, INDC(NDS)-0833, 2021). A site's number counts its element's sites in the structure's order."], "caution": "Some of these results are doubtful; see the notes after them.", "structure": {"cell": {"a": 4.514, "c": 22.326}, "sites": [["Mg", "6c", 0, 0, 0.1254], ["Mg", "6c", 0, 0, 0.3745], ["Rh", "3a", 0, 0, 0], ["Ag", "6c", 0, 0, 0.2532]], "relaxed_in": "r²SCAN", "starting_structure": "a calculated one from the Alexandria database"}, "values": {"sites": {"Mg1": {"Vzz_1e21_V_per_m2": -1.7, "asymmetry": 0.0, "Vzz_axis": "along c (along its bonds to Ag and Rh)", "isotope": "25Mg", "quadrupole_coupling_size_MHz": 8.2, "highest_NQR_line_MHz": 2.46}, "Mg2": {"Vzz_1e21_V_per_m2": 1.47, "asymmetry": 0.0, "Vzz_axis": "along c (towards a neighbouring Ag)", "isotope": "25Mg", "quadrupole_coupling_size_MHz": 7.09, "highest_NQR_line_MHz": 2.13}, "Rh": {"Vzz_1e21_V_per_m2": -2.07, "asymmetry": 0.0}, "Ag": {"Vzz_1e21_V_per_m2": -2.02, "asymmetry": 0.0}}}, "ground_state": {"method": "r²SCAN", "program": "dft", "energy_above_hull_meV_per_atom": 62, "magnetic_order": "none"}, "notes_on_the_results": {"notes": ["At Rh and Ag, a coarser mesh of k-points may change the gradient by up to a quarter, or by 0.04 × 10²¹ V/m² where it is small."]}, "run_times": {"this_property": ["r²SCAN single point with electric field gradients (7 atoms, 2,916 k-points): 10 s on 16 vCPUs (AMD EPYC).", "r²SCAN single point with electric field gradients (7 atoms, 1,372 k-points): 19 s on 4 vCPUs (AMD EPYC).", "Together these used 3.9 vCPU-minutes."]}}